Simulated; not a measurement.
{"formula": "CaZn3", "space_group": "Pnma", "property": "orbital make-up of the electronic states", "method": {"name": "r²SCAN, with Löwdin's projections of the states", "program": "our DFT code", "known_error": "In our tests on 61 crystals, our DFT code and VASP agreed within 0.05 eV on a centre and 1 point on a share nine times in ten, but another choice of orbitals often changes a share by 10 to 60% of itself, and typically moves a centre by 0.1 eV, or by 0.3 for an early metal's d and 0.7 for a metal's p."}, "notes": ["Our DFT code projects the states on free atoms' orbitals, made orthogonal by Löwdin's method, and our own script averages over energy, so counts and shares are approximate.", "A shell's centre is the mean energy of the middle 80% of its filled states, over all its element's atoms, and its marks are the means around their 10% and 90% points. Its count includes its share of the bonds, so a formally empty shell has one too.", "In our tests against measurement (in arXiv:1505.05245 and arXiv:2007.11150), r²SCAN put the d states of Zn and Cd 1.6 to 3.2 eV too high.", "Energies are from the Fermi level, and states are counted down to −17 eV. A shell may have gaps between its marks, so its centre is a mean and needn't be a level. Weight in a distant band can pull a mark far out, and the centre too.", "Densities of states are of both spins, and are converged to about 5%, except beside narrow peaks and in dips. Those at the Fermi level are averaged over about 0.1 eV, so beside a steep edge they take in its tail.", "The empty d shell of Ca is projected on for the shares, and not for the counts.", "The d shell of Ca is wide enough to take in part of the neighbours' states, so its weight at the Fermi level can be too high."], "caution": "Some of these results are doubtful; see the notes after them.", "values": {"filled_shells": {"Zn 3d": {"electrons_per_atom": 10.0, "centre_eV": -7.38, "lower_mark_eV": -7.8, "upper_mark_eV": -6.9}}, "states_at_the_fermi_level_per_eV_per_atom": 0.42, "mean_states_per_eV_per_atom_in_ranges_from_the_fermi_level": {"−1.5 to 0 eV": 0.41, "−0.3 to 0 eV": 0.45, "0 to 0.3 eV": 0.44, "0 to 1.5 eV": 0.31}, "shares_at_the_fermi_level_percent": {"Ca 3d": 35, "Zn 3d": 1, "the rest": 64}, "states_at_the_fermi_level_per_eV_per_atom_of_its_element": {"Ca 3d": 0.58, "Zn 3d": 0.006}}, "structure": {"cell": {"a": 6.822, "b": 4.409, "c": 9.998}, "sites": [["Ca", "4c", 0.2167, 0.25, 0.1671], ["Zn", "4c", 0.0922, 0.25, 0.857], ["Zn", "4c", 0.2754, 0.25, 0.4597], ["Zn", "4c", 0.4631, 0.25, 0.8998]], "relaxed_in": "r²SCAN", "starting_structure": "a calculated one from the Alexandria database"}, "ground_state": {"method": "r²SCAN", "program": "our DFT code", "energy_above_hull_meV_per_atom": 25, "magnetic_order": "none"}, "notes_on_the_results": {"notes": ["Within 1.5 eV of the Fermi level the density of states, per eV and atom and averaged over about 0.1 eV, is highest (0.51) at −0.35 eV. It stays above half of that from −1.28 to +0.78 eV. Within 1.5 eV of the Fermi level it is lowest (0.19) at +1.35 eV.", "The rest of the states lies in shells that aren't named, such as most elements' outer s, or in no orbital, as between the atoms. At the Fermi level it is so large that the named shells are a poor description. Most metals' empty p shells aren't projected on, so their neighbours' counts and shares take in part of that weight.", "The remaining notes are on the crystal's structure and ground state.", "Learned potentials relaxed some other structures of this formula and put them higher, and DFT didn't calculate them, so one may still be lower."]}, "run_times": {"this_property": ["Our DFT code, r²SCAN single point with density of states, 2 runs (16 atoms, 160 k-points, 1,050-point k-mesh for the density of states): 41 to 44 s each on 16 vCPUs (AMD EPYC).", "Of these, the runs added for the analysis of the shells (methods run: r²SCAN) used 12 vCPU-minutes.", "Of these, the runs added for the analysis of the Fermi level (methods run: r²SCAN) used 11 vCPU-minutes.", "A calculation may also rest on runs that weren't added for it."]}}